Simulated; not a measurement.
{"formula": "HfP2S6", "space_group": "P4_2/m", "property": "relaxed structure and formation energy", "method": {"name": "r²SCAN", "program": "dft", "known_error": "On compounds other than oxides and halides in our tests, it missed measured formation enthalpies by 0.06 eV per atom and volumes by 1.6% on average. Its competing phases and elements may have used any of our builds. Put on one zero, their energies agreed within 0.13 meV per atom in nine of ten, but about one magnetic run in fifty ended in another state."}, "notes": ["A learned potential took the relaxation's first steps, and DFT finished it. No distortion of lower symmetry was looked for, except any that an order of spins or orbitals brings, so the crystal may be unstable against one.", "The values with spin–orbit coupling rest on a further run, with no atom moved. All the others leave it out.", "The hull is built from a list of measured and predicted phases of these elements, in the same method. Most of those were relaxed by a learned potential and then loosely by DFT, which in a few left the potential's cell as it was.", "In our tests the cohesive energies of 22 transition metals missed by 0.4 eV per atom on average, and a compound carries its elements' errors in proportion.", "A label such as S1 counts that element's sites, in the structure's order.", "The formation energy is relative to hcp Hf, black P (measured enthalpies usually start from red P or else from white P, which lies higher) and orthorhombic S₈.", "The gap in r²SCAN is typically 20 to 30% too narrow, by our tests."], "structure": {"cell": {"a": 6.779, "c": 9.53}, "sites": [["Hf", "2e", 0, 0, 0.25], ["P", "4j", 0.0545, 0.3421, 0], ["S", "4j", 0.1816, 0.8424, 0], ["S", "8k", 0.2057, 0.3045, 0.1798]], "relaxed_in": "r²SCAN", "before_relaxation": {"source": "a guess, made by putting other elements into another crystal's structure, and relaxing or resizing it with learned potentials", "space_group": "P4_2/m", "cell": {"a": 6.774, "c": 9.514}, "sites": [["Hf", "2e", 0, 0, 0.25], ["P", "4j", 0.056, 0.3424, 0], ["S", "4j", 0.1806, 0.8428, 0], ["S", "8k", 0.2064, 0.3044, 0.1801]]}}, "values": {"formation_energy_eV_per_atom": -0.776, "energy_above_hull_meV_per_atom": 25, "cohesive_energy_eV_per_atom": 4.2, "band_gap_eV": 2.11, "gap_is_direct": false, "least_direct_gap_eV": 2.45, "density_g_per_cm3": 3.28, "volume_Å3_per_atom": 24.33, "magnetic_order": "none", "formation_energy_with_spin_orbit_eV_per_atom": -0.774, "band_gap_with_spin_orbit_eV": 2.09, "least_direct_gap_with_spin_orbit_eV": 2.43, "dimensions_of_bonding": 3, "is_polar": false, "nearest_neighbours_Å": {"P–S": 2.01, "Hf–S": 2.58}, "neighbours": {"Hf": "8 S (4 at 2.58 and 4 at 2.89 Å) [distorted HfS₈ triangular dodecahedron]", "P": "3 S (2 at 2.01 and 1 at 2.03 Å) and 1 P at 2.26 Å", "S1": "1 P at 2.03 Å and 2 Hf at 2.89 Å", "S2": "1 P at 2.01 Å and 1 Hf at 2.58 Å (P–S–Hf 93°)"}, "lowest_mixture_of_other_formulas": [{"formula": "HfP2S7", "space_group": "Fddd", "share_of_atoms": 0.741, "formation_energy_eV_per_atom": -0.725, "structure_is_by_analogy": true}, {"formula": "PS", "space_group": "P2_1/c", "share_of_atoms": 0.148, "formation_energy_eV_per_atom": -0.194, "structure_is_by_analogy": true}, {"formula": "HfS2", "space_group": "P-3m1", "share_of_atoms": 0.111, "formation_energy_eV_per_atom": -1.804, "structure_is_from": "the Materials Project"}], "energy_above_that_mixture_meV_per_atom": -10}, "notes_on_the_results": {"notes": ["Through its 8 S, Hf shares edges with 2 Hf and 4 P. Through its 3 S, P shares edges with 2 Hf.", "The crystal lies 25 meV per atom above another structure of this formula, one from the Materials Project in space group Fdd2. That structure has a formation energy of −0.801 eV per atom and 27.7 Å³ per atom, and is listed with 18 atoms in its primitive cell. On its own mesh of k-points, that structure's gap is 2.7 eV in r²SCAN.", "The PS in the mixture lies 30 meV per atom below a measured form, which is in space group C2/c (COD 2106562).", "The relaxed crystal is itself among the listed phases, one built by analogy with a form of ZrP₂S₆.", "No moments survive from a start with parallel spins.", "The band gap is indirect, from Γ to M. The least direct gap lies at a point near k = (0.28, 0.06, 0). Here k is in the reciprocal axes of the conventional cell."]}, "run_times": {"relaxation_and_ground_state": ["The learned potential PET-MAD, first guess at the structure, which DFT may not use (18 atoms): 13 s on 4 vCPUs (Intel Xeon).", "r²SCAN single point, 3 runs (18 atoms): from 7 s (18 k-points) to 19 s (96 k-points) on 4 vCPUs (AMD EPYC), summing to 44 s.", "r²SCAN relaxation (18 atoms, 36 k-points, 7 steps): 9 s on 16 vCPUs (AMD EPYC).", "r²SCAN single point with band energies, 2 runs (18 atoms, 36 k-points): 8 s (bands at 22 k-points) and 9 s (bands at 36 k-points) on 16 vCPUs (AMD EPYC).", "r²SCAN+SOC single point with band energies (18 atoms, 18 k-points, bands at 12 k-points): 13 s on 16 vCPUs (AMD EPYC).", "Together these used 14 vCPU-minutes."]}}